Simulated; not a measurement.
{"formula": "Zr6RhAu", "space_group": "Pm-3", "property": "plasma frequency and Fermi velocity", "method": {"name": "r²SCAN", "program": "The DFT code and BoltzTraP2 26.3.1", "known_error": "In our tests on 28 metals, its plasma frequencies missed the measured ones by 13% in the median and were mostly too high, most of all in the magnets Fe and FeSn, at 1.7 and 2.6 times the measured."}, "notes": ["BoltzTraP2 interpolated the bands from 195 irreducible k-points. The sums over the Fermi surface are at 300 K, without spin–orbit coupling. The plasma frequency is Drude's, unscreened. All electrons are taken to have one mean free path λ, which isn't calculated. Correlations that make electrons heavier are left out."], "values": {"plasma_frequency_eV": 3.72, "rms_fermi_velocity_1e5_m_per_s": 2.88, "resistivity_times_mean_free_path_1e-16_ohm_m2": 11.3}, "structure": {"cell": {"a": 5.467}, "sites": [["Zr", "6f", 0.2472, 0, 0.5], ["Rh", "1a", 0, 0, 0], ["Au", "1b", 0.5, 0.5, 0.5]], "relaxed_in": "r²SCAN", "starting_structure": "a calculated one from the Alexandria database"}, "ground_state": {"method": "r²SCAN", "program": "dft", "energy_above_hull_meV_per_atom": 66, "magnetic_order": "none"}, "notes_on_the_results": {"notes": ["On their own k-mesh, these sums have 1.30 states per eV and atom at the Fermi level."]}, "run_times": {"this_property": ["r²SCAN single point with band energies, 2 runs (8 atoms, 250 k-points): 14 s (bands at 88 k-points) and 18 s (bands at 35 k-points) on 4 vCPUs.", "r²SCAN single point with band energies, 3 runs (8 atoms, 250 k-points): from 10 s (bands at 195 k-points) to 15 s (bands at 320 k-points) on 16 vCPUs (AMD EPYC), summing to 39 s.", "BoltzTraP2, band interpolation and Boltzmann transport, 3 runs (8 atoms, 7 bands): from 4 s (35 irreducible k-points) to 5 s (195 irreducible k-points) on 4 vCPUs (Intel Xeon), summing to 13 s.", "Together these used 13 vCPU-minutes."]}}